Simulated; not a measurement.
{"formula": "Cs3HBr2", "space_group": "P-3m1", "property": "relaxed structure and formation energy", "method": {"name": "r²SCAN+rVV10", "program": "dft"}, "notes": ["A learned potential took the relaxation's first steps, and DFT finished it. No distortion of lower symmetry was looked for, except any that an order of spins or orbitals brings, so the crystal may be unstable against one.", "The hull is built from a list of measured and predicted phases of these elements, in the same method. Most of those were relaxed by a learned potential and then loosely by DFT, which in a few left the potential's cell as it was.", "A label such as Cs1 counts that element's sites, in the structure's order.", "The formation energy is relative to bcc Cs, H₂ molecules and solid Br₂.", "Our list of phases has no other structure of this formula, so none was compared.", "The gap in r²SCAN+rVV10 is typically 20 to 30% too narrow, by our tests."], "structure": {"cell": {"a": 4.887, "c": 12.08}, "sites": [["Cs", "1a", 0, 0, 0], ["Cs", "2d", "1/3", "2/3", 0.3647], ["H", "1b", 0, 0, 0.5], ["Br", "2d", "1/3", "2/3", 0.8174]], "relaxed_in": "r²SCAN+rVV10", "before_relaxation": {"source": "a calculated one from the Open Quantum Materials Database", "space_group": "P-3m1", "cell": {"a": 4.972, "c": 12.337}, "sites": [["Cs", "1a", 0, 0, 0], ["Cs", "2d", "1/3", "2/3", 0.3583], ["H", "1b", 0, 0, 0.5], ["Br", "2d", "1/3", "2/3", 0.8213]]}}, "values": {"formation_energy_eV_per_atom": -1.43, "energy_above_hull_meV_per_atom": 44, "cohesive_energy_eV_per_atom": 2.7, "band_gap_eV": 3.39, "gap_is_direct": false, "least_direct_gap_eV": 3.6, "density_g_per_cm3": 3.72, "volume_Å3_per_atom": 41.64, "magnetic_order": "none", "dimensions_of_bonding": 3, "is_polar": false, "nearest_neighbours_Å": {"Cs–H": 3.26, "Cs–Br": 3.58}, "neighbours": {"Cs1": "6 Br at 3.58 Å [CsBr₆ octahedron, angles 86 to 94°]", "Cs2": "3 H at 3.26 Å and 3 Br at 3.58 Å [CsH₃Br₃ octahedron, uneven bonds, angles 86 to 97°]", "H": "6 Cs at 3.26 Å", "Br": "6 Cs at 3.58 Å"}, "lowest_mixture_of_other_formulas": [{"formula": "CsBr", "space_group": "Pm-3m", "share_of_atoms": 0.667, "formation_energy_eV_per_atom": -2.06, "structure_is_from": "the Materials Project"}, {"formula": "CsH", "space_group": "Pm-3m", "share_of_atoms": 0.333, "formation_energy_eV_per_atom": -0.3, "structure_is_from": "the Materials Project"}], "energy_above_that_mixture_meV_per_atom": 44}, "notes_on_the_results": {"notes": ["The CsH in the mixture lies 7 meV per atom below a measured form, which is in space group Fm-3m (COD 9008622).", "The relaxed crystal is itself among the listed phases, one from OQMD.", "No moments survive from a start with parallel spins.", "The band gap is indirect, from H to A. The least direct gap lies at A."], "on_the_method": {"known_error": "On compounds with a large volume per atom in our tests, it missed measured formation enthalpies by 0.06 eV per atom and volumes by 1.7% on average. Its competing phases and elements may have used any of our builds. Put on one zero, their energies agreed within 0.13 meV per atom in nine of ten, but about one magnetic run in fifty ended in another state."}}, "run_times": {"relaxation_and_ground_state": ["The learned potential PET-MAD, first guess at the structure, which DFT may not use (6 atoms): 14 s on 4 vCPUs (Intel Xeon).", "r²SCAN+rVV10 single point (6 atoms, 50 k-points, spin-polarised): 7 s on 4 vCPUs (Intel Xeon).", "r²SCAN+rVV10 relaxation (6 atoms, 50 k-points, 7 steps): 12 s on 4 vCPUs (Intel Xeon).", "r²SCAN+rVV10 relaxation (6 atoms, 192 k-points, 2 steps): 4 s on 16 vCPUs (Intel Xeon).", "r²SCAN+rVV10 single point with band energies, 2 runs (6 atoms, 50 k-points): 5 s (bands at 27 k-points) and 9 s (bands at 53 k-points) on 4 vCPUs.", "Together these used 4.2 vCPU-minutes."]}}